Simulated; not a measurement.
{"formula": "MgAl2C2", "space_group": "P-3m1", "property": "point defect", "of": {"defect": "N on C's site"}, "method": {"name": "r²SCAN supercell at one k-point, searched from several starting structures in PBEsol, corrected for its size, and set against HSE06's band edges", "program": "VASP 6.6.1, with our DFT code for the band edges and the permittivity, and pydefect 0.10.1 for the correction", "known_error": "Twenty donors' levels were 0.15 eV from measured ones on average, but the seven deeper than 0.1 eV were 0.4 off and the worst 1.4; formation energies were 0.5 eV off for Schottky and Frenkel pairs, nearly all in halides, and a like calculation of neutral oxygen vacancies was 0.8 eV off."}, "notes": ["Charges from +1 to −1 were calculated, in a supercell of 90 atoms whose images lie 10.1 Å apart. There, at one mean-value k-point, away from Γ, VASP relaxed eleven defect structures with PBEsol, and then, with r²SCAN, the best at each charge that the defect held. A relaxation stops, often at its first step in the second functional, once it is predicted to gain under 4 meV more in the first or 8 meV in the second, and that gain is counted. One that runs out of steps may have up to 50 meV left. The size correction (after Kumagai and Oba) uses a static permittivity of 15 to 30 by axis.", "Aligned by the mean electrostatic potential, HSE06's valence-band top lies 0.42 eV below r²SCAN's, and its conduction-band bottom 0.04 eV below r²SCAN's, whose gap is 2.12 eV with the supercell's settings. Unless it is said below, a deep level stays put while those edges move, so its depth changes by that edge's shift.", "The remaining notes are on the crystal's structure and ground state.", "The gap in r²SCAN is typically 20 to 30% too narrow, by our tests."], "caution": "Some of these results are doubtful; see the notes after them.", "values": {"host_band_gap_eV": 2.49, "stable_charges": [1, 0], "transition_levels": [{"charges": "+1/0", "above_valence_band_eV": 2.48, "below_conduction_band_eV": 0.01, "kind": "shallow donor"}], "formation_energy_with_fermi_level_at_valence_band_top_eV": {"+1": -0.4, "0": 2.08, "-1": 5.18}, "formation_energy_with_fermi_level_in_mid_gap_eV": 0.85, "growth_for_these_energies": {"favours_the_defect": "most", "chemical_potentials_from_elements_at_0_K_eV": {"N": -3.14, "C": -0.35}, "in_equilibrium_with": ["elemental Mg", "solid AlN from the Materials Project"]}}, "structure": {"cell": {"a": 3.373, "c": 5.785}, "sites": [["Mg", "1a", 0, 0, 0], ["Al", "2d", "1/3", "2/3", 0.3506], ["C", "2d", "1/3", "2/3", 0.7296]], "relaxed_in": "r²SCAN", "starting_structure": "a measured one from the Crystallography Open Database"}, "ground_state": {"method": "r²SCAN", "program": "our DFT code", "energy_above_hull_meV_per_atom": 0, "magnetic_order": "none"}, "notes_on_the_results": {"notes": ["The level (+1/0) is shallow: no deeper state of its electron was found by a search that began in PBEsol, and a hydrogen-like model with a calculated band mass of 0.37 free-electron masses binds it by roughly 0.014 eV. No negative state was found to be stable in the gap (though the crossing (+1/−1) lies only 0.30 eV inside the conduction band).", "At a charge of +1, it has 4 Al at 1.96 to 2.13 Å, where C had 4 Al at 2.00 to 2.19 Å and 3 Mg at 2.50 Å (of which 3 Mg are now 2.71 Å away).", "At a charge of −1 it or the atoms near it can rearrange, but the best such structure that was found misses being stable by 0.61 eV where it comes nearest: it has 3 Al at 2.01 to 2.04 Å and 3 Mg at 2.12 to 2.30 Å, where C had 4 Al at 2.00 to 2.19 Å and 3 Mg at 2.50 Å (of which 1 Al is now 3.07 Å away), and lies 0.6 Å off the site.", "N₂ is taken as no richer than at 1000 K and 1 bar, and all else is at 0 K. With the Fermi level less than 0.40 eV above the valence-band top its energy is below zero, so it would form until it had pushed the Fermi level back.", "Only the nearest neighbours are listed, so longer bonds may be left out. HSE06 often makes so wide a gap too narrow, by a few tenths of an eV or, in the widest, by over 2 eV, so levels may lie further from one edge or both than is given, and one just inside the true gap may be missed. The edges' error also passes into the formation energies of charged states, and of those with a shallow or localised carrier."]}, "run_times": {"this_property": ["Our DFT code, r²SCAN single point (5 atoms, 196 k-points): 5 s on 4 vCPUs (AMD EPYC).", "Our DFT code, HSE06 single point with band energies (5 atoms, 196 k-points, bands at 3 k-points): 16 s on 16 vCPUs (AMD EPYC).", "Our DFT code, r²SCAN single point with band energies (5 atoms, 375 k-points, bands at 4 k-points): 3 s on 4 vCPUs (Intel Xeon 6975P-C).", "Our DFT code, r²SCAN DFPT Γ-point phonons, permittivity and Born charges with their ground state (5 atoms, 196 k-points, further k-points of its own for the field's response): 10 s on 4 vCPUs (AMD EPYC 9R45).", "pydefect, finite-size charge corrections, 10 runs: 2 to 4 s each on 4 vCPUs (Intel Xeon), summing to 29 s.", "Its runs, timed or not, include those on the perfect crystal, and any on an element, but not those behind its hull of competing phases."]}}